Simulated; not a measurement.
{"formula": "HfSe2", "space_group": "P-3m1", "property": "point defect", "of": {"defect": "F on Se's site"}, "method": {"name": "DD-RSH-CAM supercell at one k-point, with the atoms relaxed from where r²SCAN+rVV10 left them after a search in PBEsol, and corrected for its size, with r²SCAN+rVV10's changes of energy in a larger supercell of 108 atoms", "program": "VASP 6.6.1, with our DFT code for the band gap and the permittivities, and pydefect 0.10.1 for the correction", "known_error": "Seventeen donors' levels were 0.19 eV from measured ones on average, but the six deeper than 0.1 eV were 0.4 off and the worst 1.7; those tests had no larger supercell and no relaxation in the hybrid."}, "notes": ["Charges from +1 to −1 were calculated, in a supercell of 54 atoms whose images lie 11.3 Å apart. There, at one mean-value k-point, away from Γ, VASP relaxed eight defect structures with PBEsol, and then, with r²SCAN+rVV10, the best at each charge that the defect held. A relaxation stops, often at its first step in the second functional, once it is predicted to gain under 4 meV more in the first or 8 meV in the second, and that gain is counted. One that runs out of steps may have up to 50 meV left. The size correction (after Kumagai and Oba) uses a static permittivity of 6 to 44 by axis.", "A DX centre isn't ruled out, since the search has missed that deep state of charge −1 in other such donors. Only the nearest neighbours are listed, so longer bonds may be left out.", "A shallow level's depth isn't the hybrid's own, since the model takes its mass and permittivity from the study in r²SCAN.", "The remaining notes are on the crystal's structure and ground state.", "With spin–orbit coupling a gap in r²SCAN+rVV10 is usually too narrow, so it needn't be nearer the real one than the gap without."], "caution": "The crystal's structure or ground state is in some doubt; see the notes after the results.", "values": {"host_band_gap_eV": 1.26, "stable_charges": [1, 0], "transition_levels": [{"charges": "+1/0", "above_valence_band_eV": 1.25, "below_conduction_band_eV": 0.01, "kind": "shallow donor"}]}, "structure": {"cell": {"a": 3.752, "c": 6.207}, "sites": [["Hf", "1a", 0, 0, 0], ["Se", "2d", "1/3", "2/3", 0.2511]], "relaxed_in": "r²SCAN+rVV10", "starting_structure": "a calculated one from the Materials Project"}, "ground_state": {"method": "r²SCAN+rVV10", "program": "our DFT code", "energy_above_hull_meV_per_atom": 0, "magnetic_order": "none"}, "notes_on_the_results": {"notes": ["VASP then relaxed the perfect cell and two of the defect's structures in DD-RSH-CAM, on the same lattice but without dispersion forces. The perfect cell's atoms moved by up to 0.02 Å, which gained 0.07 eV, and the defect's structures were given the same moves beforehand. The valence-band top is the perfect cell's highest level, moved by r²SCAN's step from its k-point to the true top. The gap of 1.26 eV is DD-RSH-CAM's by our DFT code on r²SCAN's structure, plus the 0.03 eV by which relaxing widened it at the cell's k-point. These values leave out spin–orbit coupling, which narrows the ground state's gap by 0.18 eV. DD-RSH-CAM's share of exact exchange falls from 100% at short range to 10% at long range, which is the inverse of the crystal's electronic permittivity, and is half way between at 0.4 Å. Where a band edge is made of d levels whose shell isn't full, DD-RSH-CAM's gap can be far too wide: by 1 to 3 eV in the monoxides from MnO to NiO (Liu et al., 2020, J. Phys.: Condens. Matter 32, 015502). In our tests it is 0.7 eV too wide in TiO₂, whose shell is empty, and in LiCoO₂, whose cobalt has no moment, it is 6.5 eV where HSE06 gives 4.2.", "With r²SCAN+rVV10, VASP also relaxed the states that are stable or nearly so in a larger supercell, of 108 atoms whose images lie 14.4 Å apart, and corrected them likewise. That changed their energies by −0.07 eV at +1. DD-RSH-CAM wasn't run in that cell, and its energies at those charges are given the same changes.", "As the Fermi level rises through the gap, the defect's charge goes from +1 to 0. (+1/0) is shallow: no deeper state of its electron was found, and a hydrogen-like model with a calculated band mass of 0.5 free-electron masses binds it by roughly 0.013 eV. No negative state was found to be stable in the gap.", "Counting from the valence-band top, the study from r²SCAN+rVV10's energies, in HSE06's gap of 1.2 eV, has (+1/0) shallow, about 0.013 eV from the conduction-band bottom by a hydrogen-like model.", "At a charge of +1, it has 3 Hf at 2.29 to 2.39 Å, where Se had 3 Hf at 2.66 Å, and lies 0.8 Å off the site.", "The defect's own relaxation in DD-RSH-CAM gained 0.00 eV at +1 and 0.00 eV at 0.", "The remaining notes are on the crystal's structure and ground state.", "At its size, the gap in r²SCAN+rVV10 is typically 20 to 40% too narrow, by our tests, and can be under half the real one."]}, "run_times": {"this_property": ["Our DFT code, r²SCAN DFPT permittivity and Born charges with their ground state (3 atoms, 243 k-points, 1,125-point k-mesh for the density and further k-points of its own for the field's response): 68 s on 4 vCPUs (Intel Xeon 6975P-C).", "Our DFT code, RPA@r²SCAN dielectric matrix at one q-point with its ground state (3 atoms, 9 k-points, 679 empty bands, 150 eV screening cutoff): 8 s on 4 vCPUs (AMD EPYC).", "Our DFT code, DD-RSH-CAM single point (3 atoms, 243 k-points): 19 s on 16 vCPUs (AMD EPYC).", "Our DFT code, DD-RSH-CAM's screened stand-in single point with band energies (3 atoms, 243 k-points, bands at 4 k-points): 39 s on 16 vCPUs (AMD EPYC).", "Our DFT code, r²SCAN single point, 2 runs (3 atoms): 5 s (144 k-points) and 8 s (600 k-points) on 4 vCPUs (AMD EPYC).", "Our DFT code, r²SCAN single point with band energies, 4 runs (3 atoms): from 5 s (320 k-points, bands at 15 k-points) to 7 s (320 k-points, bands at 207 k-points) on 4 vCPUs (AMD EPYC), summing to 23 s.", "Our DFT code, HSE06 single point with band energies (3 atoms, 243 k-points, bands at 4 k-points): 40 s on 16 vCPUs (AMD EPYC).", "Our DFT code, r²SCAN DFPT Γ-point phonons, permittivity and Born charges with their ground state (3 atoms, 243 k-points, 1,125-point k-mesh for the density and further k-points of its own for the field's response): 58 s on 4 vCPUs (AMD EPYC).", "pydefect, finite-size charge corrections, 11 runs: 2 to 3 s each on 4 vCPUs, summing to 23 s.", "Its runs, timed or not, include those on the perfect crystal, and the semilocal search for the defect's structures."]}}